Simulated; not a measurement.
{"formula": "Cd2Sn3O8", "space_group": "C2/m", "property": "band gap", "method": {"name": "HSE06, without phonons or spin–orbit coupling, but for the values that name the coupling", "program": "dft", "known_error": "In our tests on 31 oxides and halides of Zn, Cd, Ga, In, Ge, Sn or Sb, HSE06's gap was nearly always narrower than the measured one, by 0.55 eV on average."}, "notes": ["The change that spin–orbit coupling makes to the gap is from HSE06 made self-consistent with it.", "Coordinates of k are in the reciprocal axes of the conventional cell."], "structure": {"cell": {"a": 10.9, "b": 6.31, "c": 5.377, "beta": 107.23}, "sites": [["Cd", "4i", 0.2858, 0, 0.867], ["Sn", "2a", 0, 0, 0], ["Sn", "4h", 0, 0.2588, 0.5], ["O", "4i", 0.1005, 0, 0.3953], ["O", "4i", 0.3939, 0, 0.5807], ["O", "8j", 0.1122, 0.222, 0.8841]], "relaxed_in": "r²SCAN", "starting_structure": "a calculated one from the Alexandria database"}, "values": {"band_gap_eV": 2.91, "gap_type": "direct", "valence_top_at": "Γ", "conduction_bottom_at": "Γ", "least_direct_gap_eV": 2.91, "band_gap_with_spin_orbit_eV": 2.91, "least_direct_gap_with_spin_orbit_eV": 2.91}, "ground_state": {"method": "r²SCAN", "program": "dft", "energy_above_hull_meV_per_atom": 41, "band_gap_eV": 1.88, "band_gap_with_spin_orbit_eV": 1.88, "magnetic_order": "none"}, "notes_on_the_results": {"notes": ["The valence bands are as high at the zone-boundary point k = (0, 0, 0.5), to within 0.01 eV."]}, "run_times": {"this_property": ["HSE06 single point with band energies, 2 runs (13 atoms): 8 s (3×3×3 k-mesh, bands at 1 k-point) and 15 s (60 k-points, bands at 4 k-points) on 16 vCPUs (AMD EPYC).", "HSE06+SOC single point with band energies (13 atoms, 3×3×3 k-mesh, bands at 1 k-point): 60 s on 16 vCPUs (AMD EPYC).", "Together these used 22 vCPU-minutes."]}}